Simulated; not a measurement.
{"formula": "MgSiAsP", "space_group": "Cc", "property": "core-level binding energy in X-ray photoemission", "of": {"line": "P 2p3/2"}, "method": {"name": "HSE06 without the valence electrons' spin–orbit coupling, with a core electron taken out of one atom in a supercell of 64 atoms, and the valence electrons relaxed (ΔSCF)", "program": "dft", "known_error": "In our tests without moments, this calculation in HSE06 missed 25 measured lines of B to Ti by 0.45 eV on average, mostly on the low side."}, "notes": ["The hole leaves the supercell charged. The DFT code adds 0.23 eV for its periodic images, with the electrons' permittivity of 8.1 to 8.5 that it gives in r²SCAN.", "Counted from the valence band's top, an energy tells as much of that top as of the atom's charge, and a spectrum that is counted from the Fermi level would lie higher.", "The energies are the calculation's own, with no measured line to set their scale. In the supercell, the DFT code's search for a lower state of the electrons was off. Satellites, vibrations and surfaces are left out.", "The remaining notes are on the crystal's structure and ground state.", "The gap in r²SCAN is typically 20 to 30% too narrow, by our tests."], "structure": {"cell": {"a": 8.232, "b": 8.232, "c": 6.594, "beta": 127.78}, "sites": [["Mg", "4a", 0, 0.1317, 0], ["Si", "4a", 0.0118, 0.3802, 0.4996], ["As", "4a", 0.1519, 0.1429, 0.7494], ["P", "4a", 0.1127, 0.3969, 0.2502]], "relaxed_in": "r²SCAN", "starting_structure": "a calculated one from the Open Quantum Materials Database"}, "values": {"binding_energy_from_the_valence_band_top_eV": 127.71, "counted_from": "the valence band's top"}, "ground_state": {"method": "r²SCAN", "program": "dft", "energy_above_hull_meV_per_atom": 2, "magnetic_order": "none"}, "notes_on_the_results": {"notes": ["The same calculation in plain r²SCAN gives 129.76 eV. Part of that difference is the core's own, and alike in all of the element's crystals."]}, "run_times": {"this_property": ["HSE06 single point (8 atoms, 72 k-points): 21 s on 16 vCPUs (AMD EPYC).", "r²SCAN DFPT permittivity and Born charges with their ground state (8 atoms, 5×5×5 k-mesh, further k-points of its own for the field's response): 34 s on 16 vCPUs (AMD EPYC).", "pydefect, image-charge correction: 2 s on 4 vCPUs (AMD EPYC).", "HSE06 ΔSCF core-level binding energy from a ground state and a spin-polarised core-hole run (64 atoms, 9 k-points): 48 min on 32 vCPUs (Intel Xeon).", "r²SCAN single point (8 atoms, 72 k-points): 9 s on 4 vCPUs (AMD EPYC).", "r²SCAN ΔSCF core-level binding energy from a ground state and a spin-polarised core-hole run (64 atoms, 9 k-points): 2.6 min on 16 vCPUs (AMD EPYC).", "Together these used 27 vCPU-hours."]}}